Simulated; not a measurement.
{"fragment": "I2", "formula": "I2", "covered_by": "Cl*, 14 in the cell, or 8.8 a nm²", "face": "MnP-type RhSi(011)", "about": "Part of a network of reactions for the thermal atomic layer deposition of RhSi on itself. The slab was cut from the crystal at rev-vdW-DF2's lattice (a = 5.570, b = 3.107, c = 6.393 Å), and is 7.0 Å thick, with its lowest 50% of atoms held and Si outermost. In rev-vdW-DF2 it had the lowest surface energy of 38 endings of 9 low-index faces that aren't polar, each in its smallest cell, at chemical potentials midway between those of the film's equilibria with its two neighbouring solids. In rev-vdW-DF2's tests of this slab with Cl, CO and an adatom, a finer k-mesh than the energies' moved an energy of adsorption by up to 0.02 eV (1.2%), and more held layers by 0.05 eV (3.8%), where the percentages are of those energies' mean size. The film is taken to be this form of the crystal, though it may grow in another, or be amorphous.", "method": "Plane-wave PAW DFT in our DFT code. rev-vdW-DF2 made the structures and vibrations, from starts that learned potentials proposed, and r²SCAN+rVV10, optB88-vdW and RPBE are single points on those structures. optB88-vdW is close kin to rev-vdW-DF2, so their agreement shows little. RPBE has no dispersion, so it binds large fragments too weakly, to the slab and to each other. A star marks what is adsorbed. Energies are electronic, with no zero-point energy unless they say so. PET-MAD ran with D3 dispersion. The slab is Rh48Si48, with its lowest 48 atoms held, in a cell of 1.58 nm² by 25 Å, with a dipole correction. Its k-mesh is 2×2 shifted for structures and 2×2 shifted for energies, which are extrapolated from a Gaussian smearing of 0.2 eV. Each energy had a search for lower electronic states. rev-vdW-DF2's also tested for a magnet, and the other methods have spin only where it found one. In a bond or a structure the slab's atoms are marked (s) and the layer's (l), and z is from the slab's highest atom under the layer alone. Atoms count as bonded within 1.22 times the sum of their covalent radii plus 0.1 Å, and hollows of different stacking aren't told apart. Wavenumbers are with the slab held still, so by the reduced mass the stretch of a bond to one of its atoms is too low, by up to about half where that atom is much the lighter. The layer is held still too, so the stretch of a heavy atom's bond to one of its light atoms can be several times too low. The layer's copies are spectators, and whatever the equation names is added to them. Every structure has that same count, which stay whole on the slab but are arranged anew, and its energy is taken against the layer alone, as its own search arranged it, which needn't be the lowest way. What is added can squeeze the spectators into the rest of a small cell, which can cost more than on a wide face at this coverage. Only a metal atom that is added, bare or in a complex, may bond to spectators, and not if one of its ligands is their like. Any other bond to one counts as another species, and so as another step. Whether such a layer would form, or last at a process's temperature, isn't tested here.", "the_layer_alone_in_rev-vdW-DF2": {"copies_by_their_bonds": {"Cl to 1 Si": 8, "Cl to 2 Rh": 6}}, "known_errors": ["Against 9 binding energies of H, O and small molecules on Ru, Rh and Ir, derived from measurements, the mean absolute error was 0.33 eV (29% of the mean size) in rev-vdW-DF2, 0.49 (43%) in r²SCAN+rVV10, 0.33 (29%) in optB88-vdW and 0.29 (25%) in RPBE. In rev-vdW-DF2, all of them were too strong. RPBE's error is mostly that of NH₃ and two alkanes, which it binds too weakly or not at all. In rev-vdW-DF2, 7 differences between them of over 0.2 eV (0.61 on average) were 25% off, and 100% had the right sign. So rev-vdW-DF2 missed our pass mark (0.2 eV and 25%, with differences under 50% off and 85% right in sign). Trends between faces are barely tested. No measured case had a halogen, a precursor or a large ligand, or was on Mo or a compound.", "That check is of clean faces. Among spectators only two values were checked, water's binding among O on Ru and CO's barrier to burning among O on Rh (with 0.44 of a layer, against the measured 0.5), and the mean absolute error was 0.18 eV (20% of the mean size) in rev-vdW-DF2, 0.33 (37%) in r²SCAN+rVV10, 0.18 (21%) in optB88-vdW and 0.27 (30%) in RPBE. These are too few for a pass.", "A lower arrangement may exist. A fragment that is no step's reactant has seldom had such a start.", "Of 161 random states and tops on covered faces, a search twice as long from another seed found one lower by over 0.1 eV for 29 (18%), by 1.12 eV at most, and only a higher one for 25. It found one for 1 of the 2 that had none.", "In 14 random cases with no spin in the narrower cells, VASP's r²SCAN+rVV10 gave the saddles' heights over their two ends within 0.008 eV of this program's on average (1.0% of their mean size), and 0.04 eV at worst."], "search": "The learned potential PET-MAD relaxed 64 starts, and then 32 changes to the lowest. One more had DFT's state on the clean face, held while the spectators settled. Some were set aside, as it broke up (15 starts). Another learned potential relaxed the lowest again. DFT relaxed 5 of the proposed structures.", "reaction": "I2(g) → I2*", "its_energy_eV": {"covered": {"rev-vdW-DF2": -0.72, "r²SCAN+rVV10": -0.71, "optB88-vdW": -0.71, "RPBE": 0.62, "range": "1.34 eV, 194% of their mean size (0.01 eV without RPBE)", "signs": "differ, but only by RPBE's"}, "clean": {"rev-vdW-DF2": -1.16, "r²SCAN+rVV10": -1.25, "optB88-vdW": -1.2, "RPBE": -0.61}}, "rise_from_the_clean_face_eV": {"rev-vdW-DF2": 0.45, "r²SCAN+rVV10": 0.53, "optB88-vdW": 0.49, "RPBE": 1.22, "range": "0.77 eV, 114% of their mean size (0.08 eV without RPBE)", "signs": "agree"}, "in_rev-vdW-DF2": {"bonded": "I to 2 Rh", "bonded_on_the_clean_face": "I to 1 Rh and 1 Si", "bonds_to_the_slab_Å": {"I1–Rh(s)": [2.72, 2.87]}, "own_bonds_Å": {"I1–I2": 2.92}, "bader_charge_e": 0.02, "bader_charges_e": {"I1": 0.16, "I2": -0.14}, "work_function_eV": {"the_layer_alone": 6.07, "with_it": 6.17}, "wavenumbers_cm-1": "18 31 61 83 103 134", "to_the_nearest_spectators_Å": ["I1–Cl(l) 3.33", "I1–Cl(l) 3.47", "I1–Cl(l) 3.55"], "structure_Å": "I1 0.00 0.00 1.47; I2 -0.98 -0.39 4.19; Rh(s) 1.31 -0.48 -1.04; Rh(s) -1.39 0.59 -0.79; Cl(l) 1.26 -3.03 2.05; Cl(l) -1.45 3.09 2.07; Cl(l) 1.67 3.10 1.02"}, "doubts": ["Some of these results are doubtful; see the notes after them."], "notes_on_the_results": {"doubts": ["In rev-vdW-DF2 4 of 5 starts of I2* on the clean face didn't stay as they were. The lowest of those became 2 I*, 1.75 eV below the given state, which may be short-lived."]}, "run_times": ["a search for a fragment's layers with the learned potential PET-MAD (116 atoms): 2,883 s on 16 vCPUs (AMD EPYC).", "anneals by molecular dynamics, and relaxations with a learned potential, and not DFT (110 atoms): 41 s on one shared H100.", "relaxations with a learned potential, and not DFT, 2 runs (110 to 112 atoms): 1 to 2 s each on one shared H100.", "rev-vdW-DF2 relaxation of a slab in our DFT code, 9 runs (110 to 112 atoms): 100 to 281 s each on 16 vCPUs (AMD EPYC, Intel Xeon).", "rev-vdW-DF2 single point on a slab in our DFT code, with a search for lower electronic states, 4 runs (110 to 112 atoms): 44 to 315 s each on 16 vCPUs (AMD EPYC, Intel Xeon).", "a search for a fragment's poses with the learned potential PET-MAD (98 atoms): 148 s on 16 vCPUs (AMD EPYC).", "a search for a fragment's poses among spectators with the learned potential PET-MAD (112 atoms): 431 s on 16 vCPUs (Intel Xeon).", "a search for spectators' places around a held fragment with the learned potential PET-MAD (112 atoms): 131 s on 16 vCPUs (AMD EPYC).", "r²SCAN+rVV10 single point on a slab in our DFT code, with a search for lower electronic states, 2 runs (110 to 112 atoms): 302 to 350 s each on 16 vCPUs (AMD EPYC, Intel Xeon).", "optB88-vdW single point on a slab in our DFT code, with a search for lower electronic states, 2 runs (110 to 112 atoms): 59 to 144 s each on 16 vCPUs (Intel Xeon).", "RPBE single point on a slab in our DFT code, with a search for lower electronic states, 2 runs (110 to 112 atoms): 31 to 61 s each on 16 vCPUs (AMD EPYC, Intel Xeon).", "rev-vdW-DF2 force constants of an adsorbate by finite differences in our DFT code (112 atoms): 788 s on 16 vCPUs (Intel Xeon)."]}